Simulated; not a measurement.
{"property": "core-level binding energies and their shifts (XPS)", "surface": "bare Cu(111)", "species": "What this step leaves on the surface.", "step": "Dissociative adsorption, on bare Cu(111): Pt(MeCp)Me₃ dissociates at its bond to Me", "equation": "Pt(MeCp)Me₃ → Pt(MeCp)Me₂* + Me*", "notation": "A star marks what is bound to the surface. MeCp is methylcyclopentadienyl and Me is methyl.", "molecules": ["Pt(MeCp)Me₃, trimethyl(methylcyclopentadienyl)platinum"], "structure_from": "r²SCAN+rVV10 in our DFT code relaxed it, after a search with a learned potential. In that functional the step's energy is -1.36 eV, where a negative one is downhill. That doesn't show that the step occurs, and the product may have lower forms.", "series": ["Core levels after a step on several surfaces: Pt(MeCp)Me₃ dissociates at its bond to Me, changing the surface"], "slab": "The slab was cut from the bulk crystal, with 4 atomic layers. The lowest 2 are held at the bulk's places. Here its cell has 64 Cu, Pt, 9 C and 16 H in all, on 0.88 nm², which makes 1.14 of the added species per nm².", "definition": "A binding energy is the energy that takes one electron out of that atom's core shell, with the other electrons relaxed and the nuclei held, as in the main line of an X-ray photoelectron spectrum (XPS). It counts from the Fermi level. For a shift from a gas, the clean face's work function is added. A shift is this line less the other, so that a positive one is a higher binding energy. Its initial-state part is the change in the depth of the shell's Kohn–Sham level without a hole, and its final-state part is the rest, which is negative where the hole is better screened. Satellites, multiplets and vibrations are left out.", "method": "Plane-wave PAW DFT in VASP 6.6.1, in r²SCAN, RPBE and PBEsol, all on that one structure, with a cutoff of 450 eV, real-space projectors, Gaussian smearing of 0.15 eV, a shifted 4×4 mesh, and the Coulomb kernel cut off across the vacuum. The PAW files are Cu, Pt, C and H. Each energy is the difference of two self-consistent total energies, with and without the hole (ΔSCF). The hole is spherical and has no spin, and the rest of the core is frozen. The runs have no spin. The electron goes to the Fermi level. Our own classical correction, for a charge and its mirror image with the calculated dipole, takes out the repulsion of the hole's periodic images. Charges are Bader's, from critic2, and count the hole's own. They're only a rough guide to a shift, since a hole makes its atom's basin swell, and the border between two atoms of one element moves easily. So a species' gain of Bader electrons overstates what the hole draws from the slab, most of all where its atom is bonded to the surface. A bond here is a distance within about 0.4 Å of the sum of two covalent radii.", "scale": "The calculation gives only differences, so each functional is made to match one measured line of each element, which no shift depends on: Pt 4f7/2 at 71.07 eV from the Fermi level in platinum (as given by NIST Technical Note 1289); C 1s at 290.84 eV in CH4 gas (as given by Wang and Chong, 2025); Cu 2p3/2 at 932.7 eV from the Fermi level in copper (as given by the X-Ray Data Booklet).", "known_errors": "Our lab check was on faces of metals, clean and with atoms or small molecules. r²SCAN missed 19 measured shifts of the substrate's own top atoms by 0.07 eV on average, or 20% of their mean size (RPBE by 0.06 eV and PBEsol by 0.06 eV), and by 0.1 at most, and had the right sign in 15 of the 15 of 0.2 eV or more. It missed 34 binding energies by 0.20 eV on average, or 0.05% (RPBE by 0.26 eV and PBEsol by 0.27 eV), and by 0.7 at most. In a change of those from one species or surface to another it missed by 0.29 eV, or 23% of the changes' mean size. That met our own marks. It had no case like this one, with such a species on this sort of substrate, so these values' errors may be larger. A transition metal's own line in a compound is less sure: r²SCAN missed 6 measured shifts of Ti, Cr, Fe and Co between gases by 0.45 eV on average, or 18% (HSE06 by 0.30 eV). The scale of Pt is set in a metallic crystal, and carries over to other materials less well. On such scales r²SCAN's binding energies of gases were off from measurements by -0.1 to +0.1 eV for Sn, -1.2 to -0.3 eV for Ti, -1.1 to -0.3 eV for Cr, +0.3 to +0.4 eV for Fe and +0.2 to +0.9 eV for Co (at most 0.3%), and no other element was tested. A distance between such a line and another element's has that error too, and shifts between like compounds should be surer. On the molecules by which we chose the PAW files, r²SCAN's shifts differed on average from those of all-electron PySCF, whose whole core relaxes, by 0.03 eV for Pt (2%; 3 molecules; 0.05 eV in the final-state part alone), 0.05 eV for C (1%; 10 molecules; 0.03 eV in the final-state part alone) and 0.09 eV for Cu (16%; 3 molecules; 0.10 eV in the final-state part alone). In tests on Al, Cu or Ru, a line moved by 0.02 eV on average and 0.07 at most with the holes twice as far apart, at the same coverage (6 holes, in PBEsol); by 0.01 eV on average and 0.02 at most with a finer k-mesh (6 holes, in PBEsol); by 0.04 eV on average and 0.14 at most with a cutoff of 600 eV and exact projectors (6 holes, in r²SCAN). At the top of a tall species the holes' distance moved one by 0.11 eV. No thicker slab of a metal was tested. No shift of a surface species from a free molecule was checked against measurements, and such a one also has the error of the face's vacuum level. The lines are for this coverage, and include the field of the species in the other cells. In three PBEsol tests outside metals, a quarter of the coverage moved a line by 0.14 to 0.37 eV, or 14 to 27% of the species' change to the vacuum level. A line also depends on its structure: bonds 0.02 Å shorter moved one molecule's Hf 4f by 0.22 eV.", "doubts_on_the_structure": ["Each line's atom is described by its bonds in the structure that was used."], "substrate": {"about": "Its own lines are of a hole in a supercell of 64 atoms of the bulk crystal, at the slab's calculated lattice. The scales' crystals have lattices of their own, so even a pure metal's line can differ a little from the one that sets its scale.", "binding_energy_eV": {"Cu 2p3/2": {"r²SCAN": 932.8, "RPBE": 932.81, "PBEsol": 932.81}}, "clean_face's_work_function_eV": {"r²SCAN": 4.85, "RPBE": 4.61, "PBEsol": 4.92}, "work_function_with_the_species_in_r²SCAN_eV": 3.42}, "lines": [{"line": "Pt 4f7/2", "atom": "Pt1", "which_is": "Pt in C8H13Pt, bonded to 7 C, and to 3 Cu of the surface", "atoms_like_it_with_itself": 1, "bond_lengths_ang": {"C": "2.07 to 2.40", "surface Cu": [2.69, 2.69, 2.99]}, "height_over_the_clean_face's_outermost_heavy_atom_ang": 2.5, "binding_energy_eV": {"r²SCAN": 72.66, "RPBE": 72.5, "PBEsol": 72.4}, "shifts": [{"from": "free Pt(MeCp)Me3's Pt bonded to 8 C", "eV": {"r²SCAN": -1.48, "RPBE": -1.62, "PBEsol": -1.38}, "initial-state_part_in_r²SCAN_eV": 1.2, "final-state_part_in_r²SCAN_eV": -2.68}], "in_r²SCAN": {"bader_charge_without_and_with_the_hole_e": [0.16, 0.22], "species'_gain_of_bader_electrons_with_the_hole": 0.77, "correction_for_the_hole's_images_already_included_eV": 0.0}}, {"line": "C 1s", "atom": "C2", "which_is": "C in CH3, bonded to 3 H, and to 3 Cu of the surface", "atoms_like_it_with_itself": 1, "bond_lengths_ang": {"H": [1.1, 1.1, 1.1], "surface Cu": [2.21, 2.21, 2.25]}, "height_over_the_clean_face's_outermost_heavy_atom_ang": 1.8, "binding_energy_eV": {"r²SCAN": 283.78, "RPBE": 283.87, "PBEsol": 283.89}, "shifts": [{"from": "free Pt(MeCp)Me3's C bonded to 3 H and Pt", "eV": {"r²SCAN": -0.64, "RPBE": -0.78, "PBEsol": -0.57}, "initial-state_part_in_r²SCAN_eV": 1.8, "final-state_part_in_r²SCAN_eV": -2.44}], "in_r²SCAN": {"bader_charge_without_and_with_the_hole_e": [-0.43, -1.21], "species'_gain_of_bader_electrons_with_the_hole": 0.68, "correction_for_the_hole's_images_already_included_eV": 0.0}}, {"line": "C 1s", "atom": "C3", "which_is": "C in C8H13Pt, bonded to 3 H and Pt", "atoms_like_it_with_itself": 2, "bond_lengths_ang": {"H": [1.09, 1.09, 1.1], "Pt": [2.08]}, "height_over_the_clean_face's_outermost_heavy_atom_ang": 2.8, "binding_energy_eV": {"r²SCAN": 283.89, "RPBE": 283.92, "PBEsol": 283.9}, "shifts": [{"from": "free Pt(MeCp)Me3's C bonded to 3 H and Pt", "eV": {"r²SCAN": -0.54, "RPBE": -0.73, "PBEsol": -0.56}, "initial-state_part_in_r²SCAN_eV": 1.58, "final-state_part_in_r²SCAN_eV": -2.12}], "in_r²SCAN": {"bader_charge_without_and_with_the_hole_e": [-0.14, -1.07], "species'_gain_of_bader_electrons_with_the_hole": 0.61, "range_of_the_like_atoms'_initial-state_shifts_from_this_one_eV": [0.0, 0.09], "correction_for_the_hole's_images_already_included_eV": -0.02}}, {"line": "C 1s", "atom": "C4", "which_is": "C in C8H13Pt, bonded to H, 2 C and Pt", "atoms_like_it_with_itself": 4, "bond_lengths_ang": {"H": [1.08], "C": [1.42, 1.43], "Pt": [2.38]}, "height_over_the_clean_face's_outermost_heavy_atom_ang": 4.7, "doubt": "With a hole in every cell the work function is under 2 eV, so the species probably draws too many electrons. In one such test, putting the holes twice as far apart cut those by 30%, and the line by 0.11 eV. The hole draws much of an electron from the slab, although it lies over 4 Å above the surface. That state may be weak in a spectrum, whose main line would then lie higher.", "binding_energy_eV": {"r²SCAN": 284.52, "RPBE": 284.52, "PBEsol": 284.57}, "shifts": [{"from": "free Pt(MeCp)Me3's C bonded to H, 2 C and Pt (the mean of 2 such atoms, at 289.99 eV in r²SCAN)", "eV": {"r²SCAN": -0.62, "RPBE": -0.8, "PBEsol": -0.63}, "initial-state_part_in_r²SCAN_eV": 1.46, "final-state_part_in_r²SCAN_eV": -2.08}], "in_r²SCAN": {"bader_charge_without_and_with_the_hole_e": [-0.02, -1.22], "species'_gain_of_bader_electrons_with_the_hole": 0.71, "range_of_the_like_atoms'_initial-state_shifts_from_this_one_eV": [0.0, 0.16], "correction_for_the_hole's_images_already_included_eV": -0.07}}, {"line": "C 1s", "atom": "C5", "which_is": "C in C8H13Pt, bonded to 3 C and Pt", "atoms_like_it_with_itself": 1, "bond_lengths_ang": {"C": [1.42, 1.43, 1.49], "Pt": [2.4]}, "height_over_the_clean_face's_outermost_heavy_atom_ang": 3.9, "binding_energy_eV": {"r²SCAN": 284.98, "RPBE": 284.96, "PBEsol": 285.04}, "shifts": [{"from": "free Pt(MeCp)Me3's C bonded to 3 C and Pt", "eV": {"r²SCAN": -0.71, "RPBE": -0.88, "PBEsol": -0.71}, "initial-state_part_in_r²SCAN_eV": 1.3, "final-state_part_in_r²SCAN_eV": -2.01}], "in_r²SCAN": {"bader_charge_without_and_with_the_hole_e": [-0.11, -1.22], "species'_gain_of_bader_electrons_with_the_hole": 0.69, "correction_for_the_hole's_images_already_included_eV": -0.05}}, {"line": "C 1s", "atom": "C6", "which_is": "C in C8H13Pt, bonded to 3 H and C", "atoms_like_it_with_itself": 1, "bond_lengths_ang": {"H": [1.09, 1.09, 1.09], "C": [1.49]}, "height_over_the_clean_face's_outermost_heavy_atom_ang": 4.2, "doubt": "With a hole in every cell the work function is under 2 eV, so the species probably draws too many electrons. In one such test, putting the holes twice as far apart cut those by 30%, and the line by 0.11 eV. The hole draws much of an electron from the slab, although it lies over 4 Å above the surface. That state may be weak in a spectrum, whose main line would then lie higher.", "binding_energy_eV": {"r²SCAN": 285.6, "RPBE": 285.61, "PBEsol": 285.5}, "shifts": [{"from": "free Pt(MeCp)Me3's C bonded to 3 H and C", "eV": {"r²SCAN": -0.36, "RPBE": -0.51, "PBEsol": -0.38}, "initial-state_part_in_r²SCAN_eV": 1.22, "final-state_part_in_r²SCAN_eV": -1.58}], "in_r²SCAN": {"bader_charge_without_and_with_the_hole_e": [0.03, -1.12], "species'_gain_of_bader_electrons_with_the_hole": 0.61, "correction_for_the_hole's_images_already_included_eV": -0.13}}, {"line": "Cu 2p3/2", "atom": "Cu7", "which_is": "surface Cu bonded to 9 Cu, and to Pt of the species", "atoms_like_it_with_itself": 3, "bond_lengths_ang": {"Cu": "2.48 to 2.57", "species Pt": [2.69]}, "height_over_the_clean_face's_outermost_heavy_atom_ang": 0.1, "binding_energy_eV": {"r²SCAN": 932.5, "RPBE": 932.5, "PBEsol": 932.49}, "shifts": [{"from": "the substrate's own line", "eV": {"r²SCAN": -0.31, "RPBE": -0.31, "PBEsol": -0.32}, "initial-state_part_in_r²SCAN_eV": -0.36, "final-state_part_in_r²SCAN_eV": 0.05}], "in_r²SCAN": {"bader_charge_without_and_with_the_hole_e": [0.08, 0.59], "correction_for_the_hole's_images_already_included_eV": 0.0}}, {"line": "Cu 2p3/2", "atom": "Cu8", "which_is": "surface Cu bonded to 9 Cu, and to C of the species", "atoms_like_it_with_itself": 3, "bond_lengths_ang": {"Cu": "2.48 to 2.56", "species C": [2.25]}, "height_over_the_clean_face's_outermost_heavy_atom_ang": 0.1, "binding_energy_eV": {"r²SCAN": 932.64, "RPBE": 932.65, "PBEsol": 932.65}, "shifts": [{"from": "the substrate's own line", "eV": {"r²SCAN": -0.16, "RPBE": -0.16, "PBEsol": -0.16}, "initial-state_part_in_r²SCAN_eV": -0.19, "final-state_part_in_r²SCAN_eV": 0.03}], "in_r²SCAN": {"bader_charge_without_and_with_the_hole_e": [0.11, 0.61], "range_of_the_like_atoms'_initial-state_shifts_from_this_one_eV": [-0.03, 0.03], "correction_for_the_hole's_images_already_included_eV": 0.0}}], "agreement_of_the_functionals": {"shifts_whose_sign_they_agree_on": 8, "shifts_whose_sign_they_disagree_on": 0, "their_mean_span": "0.15 eV, or 24% of the shifts' mean size"}, "clean_face's_top_atoms'_binding_energies_in_r²SCAN_eV": ["Cu bonded to 9 Cu, 0.0 Å deep: 932.48", "Cu bonded to 12 Cu, 2.0 Å deep: 932.77"], "structure": {"about": "In Å, with z along the outward normal. The atoms with lines are numbered, and the rest of the species and the slab's nearest atoms follow.", "cell_ang": [[10.07, 0.0, 0.0], [-5.035, 8.721, 0.0], [0.0, 0.0, 22.0]], "atoms": ["Pt1 0.00 0.00 0.00", "C2 4.09 2.00 -0.70", "C3 0.17 2.05 0.32", "C4 0.43 -0.82 2.20", "C5 -0.14 -1.90 1.45", "C6 -1.43 -2.60 1.72", "Cu7 0.29 1.28 -2.35", "Cu8 4.07 3.47 -2.39", "C 0.78 -2.23 0.42", "C 1.91 -1.35 0.51", "C 1.69 -0.49 1.62", "H -0.03 -0.33 3.04", "H -1.84 -3.01 0.80", "H -2.16 -1.92 2.15", "H -1.28 -3.42 2.42", "H 0.69 -3.08 -0.25", "H 2.82 -1.42 -0.08", "H 2.35 0.29 1.95", "C -2.01 0.41 0.25", "H -2.62 -0.46 0.02", "H -2.38 1.27 -0.33", "H -2.12 0.67 1.31", "H 3.22 1.46 -0.29", "H 4.97 1.50 -0.28", "H 4.07 3.01 -0.26", "H 1.15 2.44 0.01", "H -0.60 2.64 -0.17", "H 0.06 2.16 1.40", "Cu 2.84 1.32 -2.40", "Cu -2.24 1.32 -2.48", "Cu 5.31 1.31 -2.41", "Cu 5.32 5.66 -2.49", "Cu 1.56 -0.86 -2.41", "Cu -0.96 -0.87 -2.36", "Cu -0.97 3.50 -2.49", "Cu 2.81 5.67 -2.47", "Cu 5.31 4.21 -4.49", "Cu 2.83 4.20 -4.48", "Cu 1.53 3.52 -2.49", "Cu 0.29 -0.15 -4.47", "Cu 1.55 2.01 -4.44", "Cu 6.61 3.51 -2.49", "Cu 4.06 2.03 -4.50", "Cu -0.95 2.02 -4.48", "Cu -3.50 -0.89 -2.49", "Cu 4.08 -0.91 -2.50", "Cu 7.86 5.66 -2.49", "Cu -3.49 2.03 -4.48", "Cu 2.80 -0.13 -4.47", "Cu -2.21 -0.15 -4.48"]}, "run_times": ["the ground state of a slab in VASP, in PBEsol and then RPBE and then r²SCAN (90 atoms): 2,009 s on 16 vCPUs (AMD EPYC).", "a core hole of a slab in VASP, in PBEsol and then RPBE and then r²SCAN, 8 runs (90 atoms): 1,679 to 3,364 s each on 16 vCPUs (AMD EPYC)."]}